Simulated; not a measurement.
{"formula": "C12H18IN", "space_group": "P2_1", "property": "effective masses", "method": {"name": "r²SCAN+rVV10 without spin–orbit coupling or phonons, as the bare bands' conductivity masses, averaged over each edge's carriers at 300 K", "program": "The DFT code and BoltzTraP2 26.3.1"}, "notes": ["A carrier's mass is the harmonic mean over directions.", "The distance to the next band is the least at one k-point, among the states within 0.1 eV of the edge.", "A density-of-states mass gives the effective density of states at 300 K, and can lie under the conductivity mass where a band isn't parabolic.", "Spin–orbit coupling on its heavy atoms can change the masses markedly.", "Coordinates of k are in the reciprocal axes of the conventional cell.", "The remaining notes are on the crystal's structure and ground state.", "In a crystal of molecules, the gap in r²SCAN+rVV10 was typically 35 to 45% narrower than by G₀W₀ in our tests.", "With spin–orbit coupling a gap in r²SCAN+rVV10 is usually too narrow, so it needn't be nearer the real one than the gap without."], "caution": "Some of these results are doubtful; see the notes after them.", "values": {"electron_mass_mₑ": 6.7, "electron_masses_by_direction_mₑ": {"along b": 3.8, "at 3° from the normal to the bc plane": 8.1, "at 3° from c": 15}, "electron_density_of_states_mass_mₑ": 7.4, "effective_density_of_conduction_states_at_300_K_per_cm3": 5.1e+20, "conduction_bottom_at": "zone-boundary point k = (0.5, 0, −0.5)", "distance_to_the_next_conduction_band_eV": 0.0, "hole_mass_mₑ": 15, "hole_masses_by_direction_mₑ": {"along b": 8.0, "at 10° from c": 17, "at 10° from the normal to the bc plane": 43}, "hole_density_of_states_mass_mₑ": 13, "effective_density_of_valence_states_at_300_K_per_cm3": 1.2e+21, "valence_top_at": "Γ", "distance_to_the_next_valence_band_eV": 0.0}, "structure": {"cell": {"a": 8.496, "b": 7.506, "c": 9.664, "beta": 97.22}, "sites": [["C", "2a", 0.0283, 0, 0.1341], ["C", "2a", 0.1318, 0.0119, 0.378], ["C", "2a", 0.2811, 0.1597, 0.2088], ["C", "2a", 0.2879, 0.7709, 0.0782], ["C", "2a", 0.2867, 0.8384, 0.2268], ["C", "2a", 0.2957, 0.6137, 0.6057], ["C", "2a", 0.2948, 0.4295, 0.5903], ["C", "2a", 0.3996, 0.6128, 0.0736], ["C", "2a", 0.4263, 0.3282, 0.643], ["C", "2a", 0.4284, 0.7016, 0.6727], ["C", "2a", 0.4403, 0.1007, 0.2769], ["C", "2a", 0.4419, 0.9156, 0.2905], ["H", "2a", 0.0381, 0.6188, 0.8435], ["H", "2a", 0.0378, 0.3798, 0.8466], ["H", "2a", 0.056, 1.0035, 0.0271], ["H", "2a", 0.0596, 0.8956, 0.3934], ["H", "2a", 0.0646, 0.1341, 0.386], ["H", "2a", 0.1676, 0.7294, 0.0384], ["H", "2a", 0.1922, 0.6906, 0.5651], ["H", "2a", 0.1909, 0.3645, 0.5363], ["H", "2a", 0.2383, 0.0122, 0.453], ["H", "2a", 0.231, 0.2781, 0.2524], ["H", "2a", 0.2399, 0.7341, 0.2893], ["H", "2a", 0.2761, 0.1768, 0.0958], ["H", "2a", 0.3206, 0.8776, 0.01], ["H", "2a", 0.3694, 0.5074, 0.1438], ["H", "2a", 0.3892, 0.5581, 0.9681], ["H", "2a", 0.4249, 0.1846, 0.6311], ["H", "2a", 0.4271, 0.8453, 0.6842], ["H", "2a", 0.4765, 0.1495, 0.8953], ["N", "2a", 0.1772, 0.0016, 0.2333], ["I", "2a", 0.0587, 0.0135, 0.7332]], "relaxed_in": "r²SCAN+rVV10", "starting_structure": "a measured one from the Crystallography Open Database"}, "ground_state": {"method": "r²SCAN+rVV10", "program": "dft", "energy_above_hull_meV_per_atom": 126, "magnetic_order": "none"}, "notes_on_the_results": {"notes": ["With spin–orbit coupling the valence top is at a point near k = (0.08, 0, −0.25), so the holes' masses may differ from these."], "on_the_method": {"known_error": "We have no test on crystals of molecules or on bands as narrow as its electrons' and holes', whose masses depend strongly on the functional, and whose real carriers often hop as small polarons."}}, "run_times": {"this_property": ["r²SCAN+rVV10 single point with band energies, 5 runs (64 atoms, 18 k-points): from 19 s (bands at 32 k-points) to 2.0 min (bands at 320 k-points) on 16 vCPUs, summing to 5.1 min.", "BoltzTraP2, band interpolation and Boltzmann transport (64 atoms, 10 bands, 389 irreducible k-points): 5 s on 4 vCPUs (AMD EPYC).", "Together these used 82 vCPU-minutes."]}}